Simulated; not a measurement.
{"formula": "Cu3NbS4", "space_group": "P-43m", "property": "point defect", "of": {"defect": "Mn on Nb's site"}, "method": {"name": "DD-RSH-CAM supercell at one k-point, with the atoms held where r²SCAN left them after a search in PBEsol, and corrected for its size", "program": "VASP 6.6.1, with our DFT code for the band gap and the permittivities, and pydefect 0.10.1 for the correction", "known_error": "Only four levels of V to Ni in semiconductors were checked, which were 0.5 eV from measured ones on average and up to 1.2."}, "notes": ["Only the nearest neighbours are listed, so longer bonds may be left out.", "The remaining notes are on the crystal's structure and ground state.", "r²SCAN puts Cu's and Ag's filled d levels too high, so such a compound's gap is typically 0.6 to 1.1 eV too narrow, and can close."], "caution": "Some of these results are doubtful; see the notes after them.", "structure": {"cell": {"a": 5.485}, "sites": [["Cu", "3c", 0, 0.5, 0.5], ["Nb", "1b", 0.5, 0.5, 0.5], ["S", "4e", 0.2568, 0.2568, 0.2568]], "relaxed_in": "r²SCAN", "starting_structure": "a measured one from the Crystallography Open Database"}, "values": {"host_band_gap_eV": 3.22, "stable_charges": null, "transition_levels": [{"charges": "0/-1", "above_valence_band_eV": null, "below_conduction_band_eV": null}, {"charges": "-1/-2", "above_valence_band_eV": null, "below_conduction_band_eV": null}, {"charges": "-2/-3", "above_valence_band_eV": null, "below_conduction_band_eV": null}]}, "ground_state": {"method": "r²SCAN", "program": "our DFT code", "energy_above_hull_meV_per_atom": 0, "magnetic_order": "none"}, "notes_on_the_results": {"notes": ["Charges from +2 to −4 were calculated, in a supercell of 48 atoms whose images lie 9.5 Å apart. There, at one mean-value k-point, away from Γ, VASP relaxed 36 defect structures with PBEsol, and then, with r²SCAN, the best at each charge that the defect held. A relaxation stops, often at its first step in the second functional, once it is predicted to gain under 4 meV more in the first or 8 meV in the second, and that gain is counted. One that runs out of steps may have up to 50 meV left. The size correction (after Kumagai and Oba) uses a static permittivity of 6.4.", "VASP then ran DD-RSH-CAM on five of the defect's structures and on the perfect cell, with the atoms held. Those are the states that were stable in r²SCAN or might become so, and the hybrid hasn't tested any other charge. The valence-band top is the perfect cell's highest level, moved by r²SCAN's step from its k-point to the true top, and the gap of 3.2 eV is DD-RSH-CAM's by our DFT code. DD-RSH-CAM's share of exact exchange falls from 100% at short range to 16% at long range, which is the inverse of the crystal's electronic permittivity, and is half way between at 0.4 Å. Where a band edge is made of d levels whose shell isn't full, DD-RSH-CAM's gap can be far too wide: by 1 to 3 eV in the monoxides from MnO to NiO (Liu et al., 2020, J. Phys.: Condens. Matter 32, 015502). In our tests it is 0.7 eV too wide in TiO₂, whose shell is empty, and in LiCoO₂, whose cobalt has no moment, it is 6.5 eV where HSE06 gives 4.2. In our tests DD-RSH-CAM gives Cu₂O its measured gap, but makes those of CuCl, CuBr and CuI 0.5 to 0.8 eV too wide.", "As the Fermi level rises through the gap, the defect's charge seems to go from 0 to −1, then −2, then −3. (0/−1) isn't settled, and came out 1.26 eV above the valence-band top and 1.96 eV below the conduction-band bottom. (−1/−2) isn't settled, and came out 2.23 eV above the valence-band top and 0.99 eV below the conduction-band bottom. (−2/−3) isn't settled, and came out 3.03 eV above the valence-band top and 0.19 eV below the conduction-band bottom. No positive state was found to be stable in the gap.", "Counting from the valence-band top, the study from r²SCAN's energies, in HSE06's gap of 2.6 eV, has (0/−1) at 1.78 eV; (−1/−2) at 2.52 eV. That puts (0/−1) 0.85 eV and (−1/−2) 0.11 eV below HSE06's conduction-band bottom.", "At a charge of 0, with two unpaired electrons and 71% of the atoms' spin on one Mn, it has 4 S at 2.18 Å and 6 Cu at 2.70 Å, where Nb had 4 S at 2.31 Å and 6 Cu at 2.74 Å. At a charge of −1, with three unpaired electrons and 80% of the atoms' spin on one Mn, it has 4 S at 2.23 to 2.26 Å and 6 Cu at 2.63 to 2.76 Å, where Nb had 4 S at 2.31 Å and 6 Cu at 2.74 Å. At a charge of −2, with four unpaired electrons and 91% of the atoms' spin on one Mn, it has 4 S at 2.29 to 2.35 Å and 6 Cu at 2.68 to 2.72 Å, where Nb had 4 S at 2.31 Å and 6 Cu at 2.74 Å. At a charge of −3, with five unpaired electrons and 96% of the atoms' spin on one Mn, it has 4 S at 2.40 Å and 6 Cu at 2.67 Å, where Nb had 4 S at 2.31 Å and 6 Cu at 2.74 Å.", "In DD-RSH-CAM some of the charge is in a band at a charge of +2, so that state is left out.", "At a charge of 0, DD-RSH-CAM leaves a force of 1.7 eV/Å, net of any in the perfect cell, on an atom, so that state might gain up to some tenths of an eV by relaxing.", "Where Mn has a partly filled d or f shell, its levels are less sure, since its structures and spins are r²SCAN's, and a hybrid too can misplace such a shell. At a charge of 0 the host's own atoms have taken moments in the hybrid, which the runs without spin lack. That can make it far too stable, so these levels and energies can't be trusted. That near the conduction-band bottom, and at so high a charge, (−2/−3) may not lie in the gap at all, given the error of the correction for the cell's size."]}, "run_times": {"this_property": ["Our DFT code, r²SCAN DFPT permittivity and Born charges with their ground state (8 atoms, 5×5×5 k-mesh, further k-points of its own for the field's response): 14 s on 4 vCPUs (AMD EPYC).", "Our DFT code, RPA@r²SCAN dielectric matrix at one q-point with its ground state (8 atoms, 4 k-points, 688 empty bands, 150 eV screening cutoff): 9 s on 16 vCPUs (AMD EPYC).", "Our DFT code, DD-RSH-CAM single point (8 atoms, 54 k-points): 27 s on 16 vCPUs (AMD EPYC).", "Our DFT code, DD-RSH-CAM's screened stand-in single point with band energies (8 atoms, 54 k-points, bands at 5 k-points): 50 s on 16 vCPUs (AMD EPYC).", "Our DFT code, r²SCAN single point (8 atoms, 54 k-points): 7 s on 4 vCPUs (AMD EPYC).", "Our DFT code, HSE06 single point with band energies (8 atoms, 54 k-points, bands at 5 k-points): 41 s on 16 vCPUs (AMD EPYC).", "Our DFT code, r²SCAN single point with band energies (8 atoms, 108 k-points, bands at 4 k-points): 8 s on 4 vCPUs (AMD EPYC).", "Our DFT code, r²SCAN DFPT Γ-point phonons, permittivity and Born charges with their ground state (8 atoms, 5×5×5 k-mesh, further k-points of its own for the field's response): 19 s on 16 vCPUs (AMD EPYC).", "pydefect, finite-size charge corrections, 38 runs: 2 to 4 s each on 4 vCPUs, summing to 96 s.", "Its runs, timed or not, include those on the perfect crystal, and the semilocal search for the defect's structures."]}}